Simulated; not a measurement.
{"formula": "Cr5Ge3", "space_group": "I4/mcm", "property": "relaxed structure and ground state", "method": {"name": "r²SCAN0", "program": "dft", "in_general": "The crystal is relaxed with density functional theory in a plane-wave PAW code, using r²SCAN0, a hybrid of r²SCAN with a quarter of exact exchange, with spin. DFT starts from a learned potential's guess (PET-MAD or PET-OMat) where that lies near the starting structure, and from the starting structure too where the guess goes far. A few collinear magnetic orders are tried wherever a moment survives, and the relaxation keeps the starting symmetry unless such an order lowers it. All this is at 0 K, for perfectly ordered crystals, without zero-point energy, spin–orbit coupling, a Hubbard U or long-range dispersion forces. Here r²SCAN relaxes each crystal first and searches its magnetic orders. r²SCAN0 then relaxes it again on a coarser k-mesh, and its energy is corrected to the usual mesh by the change that r²SCAN shows between the two. In HSE06, where we tested it, that leaves an error of about 2 meV per atom in an insulator, and up to 20 in a metal. Where both functionals give a crystal no moments and a gap of over 0.15 eV, and r²SCAN shows that the coarser mesh displaces its structure, that is corrected in the same way.", "caveats": ["In a magnetic alloy or element, r²SCAN0 has several states of the d orbitals, and one of lower symmetry may lie below this one. In our tests in HSE06 one did in four of eight such metals, by 0.04 to 0.21 eV per atom."]}, "notes": ["In a magnetic alloy or element, r²SCAN0 has several states of the d orbitals, and one of lower symmetry may lie below this one. In our tests in HSE06 one did in four of eight such metals, by 0.04 to 0.21 eV per atom.", "r²SCAN0 began from r²SCAN's result, and ran on a coarser k-mesh. Its energy is corrected to the usual mesh by the change that r²SCAN shows between the two, which in a metal leaves it uncertain by 5 to 20 meV per atom."], "caution": "Some of these results are doubtful; see the notes after them.", "values": {"volume_Å3_per_atom": 15.91, "density_g_per_cm3": 6.23, "formation_energy_eV_per_atom": -0.073, "band_gap_eV": 0.0, "magnetic_order": "antiferromagnetic", "net_spin_moment_μB_per_formula_unit": 0.0, "largest_atomic_spin_moment_μB": 3.71}, "structure": {"cell": {"a": 10.087, "c": 5.004}, "sites": [["Cr", "4b", 0, 0.5, 0.25], ["Cr", "16k", 0.0775, 0.23, 0], ["Ge", "4a", 0, 0, 0.25], ["Ge", "8h", 0.1672, 0.6672, 0]], "relaxed_in": "r²SCAN0", "starting_structure": "a calculated one from the Materials Project", "before_relaxation": {"space_group": "I4/mcm", "cell": {"a": 9.321, "c": 4.717}, "sites": [["Cr", "4b", 0, 0.5, 0.25], ["Cr", "16k", 0.0782, 0.2351, 0], ["Ge", "4a", 0, 0, 0.25], ["Ge", "8h", 0.1666, 0.6666, 0]]}}, "notes_on_the_results": {"notes": ["Relaxed Cr₅Ge₃: space group I4/mcm, 16 atoms in the primitive cell, 15.91 Å³ per atom, 6.23 g/cm³", "Neighbours: Cr1 has 10 Cr (2 at 2.50 and 8 at 3.10 Å) and 4 Ge at 2.69 Å. Cr2 has 6 Ge at 2.65 to 2.86 Å and 5 Cr (1 at 2.75, 2 at 2.95 and 2 at 3.10 Å). Ge1 has 2 Ge at 2.50 Å and 8 Cr at 2.75 Å. Ge2 has 10 Cr at 2.65 to 2.86 Å.", "Formation energy: −0.073 eV per atom, from antiferromagnetic bcc Cr (space group Im-3m) and Ge (space group Fd-3m).", "Magnetism: antiferromagnetic, with no net moment. Spins are opposed in all of the Cr1–Cr1 pairs at 2.50 Å and in all of the Cr2–Cr2 pairs at 2.75 Å. The moments within atomic spheres, whose radii are about 0.4 of each atom's shortest bond and so grow with it, are Cr1 ±3.59, Cr2 ±3.71 μB. This order is the lowest that a search in r²SCAN found from 83 collinear starts.", "This state shifts atoms by up to 0.07 Å, which is averaged out in the structure above.", "r²SCAN had relaxed the crystal to 14.71 Å³ per atom.", "Band gap (r²SCAN0): none, so it is a metal."]}, "run_times": {"this_calculation": ["r²SCAN single point (16 atoms, 45 k-points, spin-polarised): 3.7 min on 4 vCPUs (Intel Xeon).", "r²SCAN single point, 3 runs (spin-polarised, light settings): from 3.0 min (16 atoms, 160 k-points) to 15 min (32 atoms, 80 k-points) on 16 vCPUs, summing to 22 min.", "r²SCAN relaxation, 11 runs (spin-polarised): from 13 s (16 atoms, 160 k-points, 2 steps) to 3.1 min (32 atoms, 75 k-points, 9 steps) on 16 vCPUs (AMD EPYC), summing to 13 min.", "r²SCAN single point, 10 runs (16 atoms, spin-polarised): from 16 s (45 k-points) to 71 s (160 k-points, light settings) on 4 vCPUs, summing to 5.5 min.", "r²SCAN single point, 78 runs (spin-polarised): from 8 s (16 atoms, 160 k-points, light settings) to 1.7 min (32 atoms, 216 k-points) on 16 vCPUs (AMD EPYC), summing to 33 min.", "r²SCAN single point, with its SCF unconverged, 2 runs (16 atoms, spin-polarised, light settings): 2.4 min (160 k-points) and 4.3 min (192 k-points) on 4 vCPUs (AMD EPYC).", "r²SCAN0 single point, 2 runs (16 atoms, 45 k-points, spin-polarised): 5.2 to 11 min each on 16 vCPUs (AMD EPYC).", "r²SCAN0 relaxation (16 atoms, 45 k-points, spin-polarised, 6 steps): 33 min on 16 vCPUs (Intel Xeon).", "Together these used 32 vCPU-hours."]}}